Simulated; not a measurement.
{"material": "HfO2 with Al on 6.25% of the cation sites, Ce on 3.12% of the cation sites and compensating vacancies on 1.56% of the O sites, stress-free", "wanted": "its permittivity, stiffness and piezoelectric constants", "series": ["Fluorite oxides with 2 Al on cation sites, 1 Ce on cation sites and 1 anion vacancy, in a cell of 32 formula units, stress-free: the host changes", "HfO2 with 2 Al on cation sites, 1 X on cation sites and 1 anion vacancy, in a cell of 32 formula units, stress-free: the element X changes", "HfO2 with 2 X on cation sites, 1 Ce on cation sites and 1 anion vacancy, in a cell of 32 formula units, stress-free: the element X changes", "HfO2 with 2n Al on cation sites, n Ce on cation sites and n anion vacancies, in a cell of 32 formula units, stress-free: the number n changes"], "method": "Plane-wave PAW DFT in our DFT code, at 0 K, in a neutral periodic cell of 32 formula units, Hf29Al2CeO63, with a smooth cutoff centred at 570 eV (510 in HSE06). Structures were searched with the learned potential PET-MAD, and relaxed on the forces of r²SCAN+rVV10. The cations are in one fixed quasi-random arrangement. Vacancies and guest anions are on the lowest sites that a search of each stress-free phase found. The search for the tetragonal phase leans against forms in which Hf and Zr lose their eighth bond, so such a form can lie lower. The cell's edges are relaxed and its angles held, but for the monoclinic one. Values in r²SCAN, PBEsol, LDA and HSE06 are each relaxed again in that functional, on its own lattice. Gaps are between the last filled and the first empty level on four k-points that include Γ, after a search for lower electronic states. Optical permittivities and Born charges are by perturbation theory, on k-points that our DFT code refines. The ions' harmonic response, the stiffness and the Berry phases are by finite differences on the k-point (¼, ¼, ¼), and in HSE06 on those four points.", "definitions": "Permittivities are relative and at fixed strain, stiffnesses are at fixed field, and piezoelectric constants are the proper ones. All are those of one domain, with no part from moving walls, hopping defects or a change of phase. Axes 1, 2 and 3 are x, y and z, which lie along or near each cell's a, b and c. In the polar phase a is the long axis, and c points along the polarisation as counted from the fluorite structure. The tetragonal phase has a cell like the fluorite's, and its fourfold axis is that of its largest shift, which is usually a. d33f is along c, with the plane across it clamped. A mean is a third of the trace. The effective polar frequency is that at which one vibration with all the Born charges' strength would give the ions' part of the permittivity. The shifts are means along axis 3, for a field or a strain along it, and linearity is tested only there. Coordinations are Hoppe's effective ones.", "known_errors": ["Mean errors of r²SCAN+rVV10 against measurements at room temperature, with marks that were set beforehand: monoclinic and polar fluorites' static permittivity, 17% on 4 values (mark 25%); bulk yttria-stabilised zirconia's static permittivity, 21% on 4 values (mark 20%) and 44% on 1 change with doping, which misses; doped tetragonal and cubic films' static permittivity, 41% on 6 values (mark 25%), which misses; yttria-stabilised zirconia's optical permittivity, 9% on 1 value (mark 10%).", "For HfO2 and its alloys alone, the sizes were off by these amounts: static permittivity −31 to +145% (8 values).", "For ZrO2 and its alloys alone, the sizes were off by these amounts: static permittivity −11 to +27% (6 values); optical permittivity +9% (1 value).", "Laboratories differ by up to about half on these permittivities. Stiffnesses, piezoelectric constants, strained films and uncompensated vacancies weren't checked against measurements.", "Against denser k-meshes, in one or two doped cells, the semilocal permittivities, stiffnesses and e33 moved by 0.2% at most, and the shears' e by under 2%, but the one k-point splits tetragonal HfO2's two equal principal values by up to 6%.", "In 16 polar cells VASP, along our DFT code's patterns of shifts, differed on average by 2.9% in the ions' part of ε33, 3.7% in e33 and 0.6% in C33.", "In 3 doped hafnias, the standard deviation between two or three quasi-random arrangements was 0 to 2% in the monoclinic phase's mean static permittivity, 1 to 5% in the polar one's, 18 to 39% in the tetragonal one's and 7 to 43% in e33.", "In 5 doped zirconias, the standard deviation between two or three quasi-random arrangements was 0 to 1% in the monoclinic phase's mean static permittivity, 1 to 10% in the polar one's, 2 to 7% in the tetragonal one's and 3 to 32% in e33."], "doubts": ["Some of these results are doubtful; see the notes after them."], "phases": {"polar orthorhombic (Pca2₁)": {"mean_static_permittivity": {"r²SCAN+rVV10": 22.5, "r²SCAN": 23.1, "PBEsol": 24.1, "LDA": 23.1, "HSE06": 22.4}, "static_permittivity_11_22_33": {"r²SCAN+rVV10": [19.2, 24.0, 24.3], "r²SCAN": [19.7, 24.9, 24.8], "PBEsol": [20.5, 26.0, 25.7], "LDA": [19.7, 24.8, 24.7], "HSE06": [19.0, 24.0, 24.3]}, "mean_optical_permittivity": {"r²SCAN+rVV10": 4.74, "r²SCAN": 4.71, "PBEsol": 5.15, "LDA": 5.18, "HSE06": 4.39}, "e33_C_per_m2": {"r²SCAN+rVV10": -1.56, "r²SCAN": -1.41, "PBEsol": -1.55, "LDA": -1.73, "HSE06": -1.4}, "e31_C_per_m2": {"r²SCAN+rVV10": -1.47, "r²SCAN": -1.72, "PBEsol": -1.36, "LDA": -1.11, "HSE06": -1.73}, "e32_C_per_m2": {"r²SCAN+rVV10": -1.44, "r²SCAN": -1.39, "PBEsol": -1.42, "LDA": -1.48, "HSE06": -1.34}, "e15_C_per_m2": {"r²SCAN+rVV10": -0.18, "r²SCAN": -0.23, "PBEsol": -0.12, "LDA": -0.08, "HSE06": -0.23}, "e24_C_per_m2": {"r²SCAN+rVV10": 0.68, "r²SCAN": 0.69, "PBEsol": 0.77, "LDA": 0.8, "HSE06": 0.62}, "d33_pm_per_V": {"r²SCAN+rVV10": -2.8, "r²SCAN": -2.2, "PBEsol": -2.9, "LDA": -3.6, "HSE06": -2.1}, "d31_pm_per_V": {"r²SCAN+rVV10": -2.5, "r²SCAN": -3.9, "PBEsol": -2.2, "LDA": -0.8, "HSE06": -4.1}, "d32_pm_per_V": {"r²SCAN+rVV10": -1.9, "r²SCAN": -1.5, "PBEsol": -2.1, "LDA": -2.4, "HSE06": -1.4}, "d15_pm_per_V": {"r²SCAN+rVV10": -2.4, "r²SCAN": -3.4, "PBEsol": -1.6, "LDA": -1.0, "HSE06": -3.7}, "d24_pm_per_V": {"r²SCAN+rVV10": 7.8, "r²SCAN": 8.0, "PBEsol": 9.9, "LDA": 9.7, "HSE06": 7.2}, "d33f_pm_per_V": {"r²SCAN+rVV10": -4.08, "r²SCAN": -3.66, "PBEsol": -4.27, "LDA": -4.64, "HSE06": -3.56}, "C11_C22_C33_GPa": {"r²SCAN+rVV10": [357, 398, 385], "r²SCAN": [333, 395, 386], "PBEsol": [340, 379, 368], "LDA": [377, 397, 383], "HSE06": [326, 401, 392]}, "C23_C13_C12_GPa": {"r²SCAN+rVV10": [133, 112, 145], "r²SCAN": [132, 102, 135], "PBEsol": [128, 110, 140], "LDA": [136, 127, 157], "HSE06": [132, 97, 132]}, "C44_C55_C66_GPa": {"r²SCAN+rVV10": [88, 74, 118], "r²SCAN": [86, 67, 113], "PBEsol": [81, 65, 111], "LDA": [85, 72, 119], "HSE06": [88, 63, 111]}, "Hill_bulk_and_shear_moduli_GPa": {"r²SCAN+rVV10": [212, 103], "r²SCAN": [204, 100], "PBEsol": [204, 95], "LDA": [220, 101], "HSE06": [202, 99]}, "gap_eV": {"r²SCAN+rVV10": 1.96, "r²SCAN": 1.94, "PBEsol": 1.72, "LDA": 1.75, "HSE06": 3.66}, "lattice_constants_A": {"r²SCAN+rVV10": [5.229, 5.013, 5.032], "r²SCAN": [5.248, 5.025, 5.048], "PBEsol": [5.226, 5.014, 5.032], "LDA": [5.175, 4.974, 4.988], "HSE06": [5.246, 5.027, 5.05]}, "what_explains_them_in_r²SCAN+rVV10": {"volume_per_cation_site_A3": 32.98, "density_g_per_cm3": 10.036, "by_element": {"Al": {"coordination": 5.7, "bond_A": 1.955, "bader_charge_e": 2.6, "mean_born_charge_e": 3.42, "shift_against_O_pm_per_MV_per_cm": 0.36, "shift_against_O_pm_per_percent_of_strain": -0.61}, "Hf": {"coordination": 6.6, "bond_A": 2.123, "bader_charge_e": 2.73, "mean_born_charge_e": 5.18, "shift_against_O_pm_per_MV_per_cm": 0.82, "shift_against_O_pm_per_percent_of_strain": -1.14}, "Ce": {"coordination": 5.8, "bond_A": 2.239, "bader_charge_e": 2.37, "mean_born_charge_e": 5.34, "shift_against_O_pm_per_MV_per_cm": 1.5, "shift_against_O_pm_per_percent_of_strain": -0.59}, "O": {"coordination": 3.3, "bond_A": 2.113, "bader_charge_e": -1.37, "mean_born_charge_e": -2.58}}, "largest_shear_stress_that_the_held_shape_leaves_GPa": 1.6, "anions'_mean_polar_shift_A": 0.249, "vacancies'_and_guest_anions'_sites": [{"what": "anion vacancy", "bonded_sites": ["Al", "Ce", "Hf", "Hf"], "nearest_dopant_A": 2.1}], "effective_polar_frequency_per_cm": 297, "ions'_part_of_the_permittivity_33": {"linear": 19.6, "between fields of ±1 MV/cm": 19.6}, "with_the_ions_clamped": {"e33_C_per_m2": 0.57, "C33_GPa": 447}, "ions'_part_of_e33_C_per_m2": {"linear": -2.13, "between strains of ±0.5%": -2.13}}}, "tetragonal (P4₂/nmc)": {"mean_static_permittivity": {"r²SCAN+rVV10": 29.3, "r²SCAN": 30.1, "PBEsol": 30.9, "LDA": 35.5, "HSE06": 30.1}, "static_permittivity's_principal_values": {"r²SCAN+rVV10": [19.9, 31.5, 36.3], "r²SCAN": [20.3, 33.1, 36.9], "PBEsol": [21.3, 33.6, 37.8], "LDA": [19.9, 39.1, 47.5], "HSE06": [19.9, 32.6, 37.8]}, "mean_optical_permittivity": {"r²SCAN+rVV10": 4.69, "r²SCAN": 4.66, "PBEsol": 5.1, "LDA": 5.13, "HSE06": 4.36}, "Hill_bulk_and_shear_moduli_GPa": {"r²SCAN+rVV10": [199, 69]}, "gap_eV": {"r²SCAN+rVV10": 2.42, "r²SCAN": 2.4, "PBEsol": 2.14, "LDA": 2.17, "HSE06": 4.14}, "lattice_constants_A": {"r²SCAN+rVV10": [5.186, 5.073, 5.052], "r²SCAN": [5.21, 5.085, 5.063], "PBEsol": [5.178, 5.072, 5.052], "LDA": [5.117, 5.028, 5.009], "HSE06": [5.208, 5.085, 5.063]}, "share_of_Hf_and_Zr_with_eight_bonds_of_those_that_vacancies_allow": {"r²SCAN+rVV10": 0.39, "r²SCAN": 0.35, "PBEsol": 0.39, "LDA": 0.63, "HSE06": 0.39}, "what_explains_them_in_r²SCAN+rVV10": {"volume_per_cation_site_A3": 33.23, "density_g_per_cm3": 9.96, "by_element": {"Al": {"coordination": 4.0, "bond_A": 1.79, "bader_charge_e": 2.58, "mean_born_charge_e": 3.1, "shift_against_O_pm_per_MV_per_cm": 1.0}, "Hf": {"coordination": 6.5, "bond_A": 2.126, "bader_charge_e": 2.73, "mean_born_charge_e": 5.19, "shift_against_O_pm_per_MV_per_cm": 1.26}, "Ce": {"coordination": 7.1, "bond_A": 2.286, "bader_charge_e": 2.42, "mean_born_charge_e": 5.31, "shift_against_O_pm_per_MV_per_cm": 1.54}, "O": {"coordination": 3.2, "bond_A": 2.102, "bader_charge_e": -1.38, "mean_born_charge_e": -2.57}}, "largest_shear_stress_that_the_held_shape_leaves_GPa": 1.8, "anions'_mean_tetragonal_shift_along_a_b_c_A": [0.3, 0.08, 0.05], "vacancies'_and_guest_anions'_sites": [{"what": "anion vacancy", "bonded_sites": ["Al", "Hf", "Hf", "Hf"], "nearest_dopant_A": 2.1}], "effective_polar_frequency_per_cm": 250, "ions'_part_of_the_permittivity_33": {"linear": 29.4, "between fields of ±1 MV/cm": 29.8}}}, "monoclinic (P2₁/c)": {"mean_static_permittivity": {"r²SCAN+rVV10": 18.1, "r²SCAN": 18.4, "PBEsol": 19.2, "LDA": 18.3, "HSE06": 17.8}, "static_permittivity's_principal_values": {"r²SCAN+rVV10": [15.5, 19.1, 19.6], "r²SCAN": [15.8, 19.5, 20.0], "PBEsol": [16.4, 20.6, 20.7], "LDA": [15.6, 19.4, 19.8], "HSE06": [15.5, 18.9, 19.2]}, "mean_optical_permittivity": {"r²SCAN+rVV10": 4.58, "r²SCAN": 4.55, "PBEsol": 4.96, "LDA": 4.99, "HSE06": 4.24}, "Hill_bulk_and_shear_moduli_GPa": {"r²SCAN+rVV10": [191, 99]}, "gap_eV": {"r²SCAN+rVV10": 2.32, "r²SCAN": 2.3, "PBEsol": 2.06, "LDA": 2.1, "HSE06": 4.1}, "lattice_constants_A": {"r²SCAN+rVV10": [5.253, 5.094, 5.158], "r²SCAN": [5.282, 5.115, 5.161], "PBEsol": [5.261, 5.099, 5.155], "LDA": [5.206, 5.052, 5.117], "HSE06": [5.288, 5.126, 5.155]}, "what_explains_them_in_r²SCAN+rVV10": {"angles_deg": [90.0, 90.0, 99.1], "volume_per_cation_site_A3": 34.08, "density_g_per_cm3": 9.713, "by_element": {"Al": {"coordination": 5.2, "bond_A": 1.932, "bader_charge_e": 2.59, "mean_born_charge_e": 3.37, "shift_against_O_pm_per_MV_per_cm": 0.74}, "Hf": {"coordination": 6.6, "bond_A": 2.121, "bader_charge_e": 2.72, "mean_born_charge_e": 5.11, "shift_against_O_pm_per_MV_per_cm": 0.52}, "Ce": {"coordination": 6.5, "bond_A": 2.248, "bader_charge_e": 2.4, "mean_born_charge_e": 5.42, "shift_against_O_pm_per_MV_per_cm": 0.62}, "O": {"coordination": 3.3, "bond_A": 2.111, "bader_charge_e": -1.37, "mean_born_charge_e": -2.55}}, "largest_shear_stress_that_the_held_shape_leaves_GPa": 0.3, "vacancies'_and_guest_anions'_sites": [{"what": "anion vacancy", "bonded_sites": ["Al", "Hf", "Hf"], "nearest_dopant_A": 2.0}], "effective_polar_frequency_per_cm": 335, "ions'_part_of_the_permittivity_33": {"linear": 14.2, "between fields of ±1 MV/cm": 14.2}}}}, "changes": {"from": "HfO2, stress-free", "the polar phase's mean static permittivity": {"r²SCAN+rVV10": 1.6, "r²SCAN": 1.5, "PBEsol": 1.8, "LDA": 2.0, "HSE06": 1.6, "methods_agree_on_the_sign": "yes"}, "the polar phase's e33, in C/m²": {"r²SCAN+rVV10": -0.16, "r²SCAN": -0.14, "PBEsol": -0.21, "LDA": -0.26, "HSE06": -0.1, "methods_agree_on_the_sign": "yes"}, "the polar phase's d33 with its plane clamped, in pm/V": {"r²SCAN+rVV10": -0.66, "r²SCAN": -0.56, "PBEsol": -0.85, "LDA": -1.0, "HSE06": -0.45, "methods_agree_on_the_sign": "yes"}, "the tetragonal phase's mean static permittivity": {"r²SCAN+rVV10": -50.3, "r²SCAN": -92.0, "PBEsol": -54.5, "LDA": -20.7, "HSE06": -51.2, "methods_agree_on_the_sign": "yes"}, "the monoclinic phase's mean static permittivity": {"r²SCAN+rVV10": 0.8, "r²SCAN": 0.8, "PBEsol": 1.0, "LDA": 0.8, "HSE06": 0.8, "methods_agree_on_the_sign": "yes"}}, "r²SCAN+rVV10_structure_of_the_polar_phase": {"cell_A": [[10.458, 0.0, 0.0], [0.0, 10.026, 0.0], [0.0, 0.0, 10.065]], "fractional_positions": {"Al": "0.9691 0.0048 0.9812; 0.4725 0.5046 0.4929", "Hf": "0.9835 0.9841 0.5064; 0.0180 0.7643 0.7609; 0.0209 0.7620 0.2463; 0.9842 0.4887 0.9984; 0.9925 0.4940 0.4927; 0.0158 0.2590 0.7489; 0.0144 0.2519 0.2403; 0.7644 0.9905 0.7549; 0.7749 0.9875 0.2439; 0.7384 0.7625 0.0053; 0.7309 0.7602 0.4998; 0.7692 0.4967 0.2532; 0.7324 0.2581 0.0030; 0.7504 0.2391 0.4767; 0.4872 0.9934 0.0070; 0.4859 0.9967 0.5050; 0.5120 0.7593 0.7521; 0.5173 0.7561 0.2537; 0.4820 0.4906 0.0071; 0.5088 0.2486 0.7556; 0.5144 0.2689 0.2635; 0.2615 0.9900 0.7607; 0.2694 0.9871 0.2514; 0.2364 0.7564 0.0031; 0.2341 0.7582 0.5050; 0.2762 0.4943 0.7462; 0.2661 0.4899 0.2554; 0.2292 0.2519 0.0001; 0.2306 0.2505 0.4917", "Ce": "0.7571 0.5000 0.7380", "O": "0.8670 0.8629 0.8807; 0.8808 0.8472 0.6296; 0.8696 0.8532 0.3751; 0.8963 0.8663 0.1225; 0.9312 0.5950 0.8226; 0.8237 0.5891 0.5493; 0.9410 0.5884 0.3129; 0.8175 0.5918 0.0721; 0.8676 0.3513 0.8733; 0.8841 0.3516 0.6147; 0.8704 0.3575 0.3665; 0.8814 0.3548 0.1217; 0.9333 0.0900 0.8176; 0.8156 0.0795 0.5735; 0.9247 0.0983 0.3352; 0.8194 0.0890 0.0630; 0.6141 0.8975 0.8776; 0.6295 0.8922 0.6271; 0.6184 0.8983 0.3778; 0.6388 0.8941 0.1279; 0.6839 0.6726 0.8258; 0.5761 0.6373 0.5814; 0.6872 0.6651 0.3195; 0.5691 0.6590 0.0736; 0.6082 0.3898 0.8747; 0.6177 0.3961 0.4111; 0.6322 0.3975 0.1362; 0.6812 0.1609 0.8214; 0.5795 0.1702 0.5740; 0.6841 0.1610 0.3075; 0.5651 0.1638 0.0747; 0.3653 0.8560 0.8792; 0.3824 0.8608 0.6285; 0.3700 0.8575 0.3809; 0.3934 0.8569 0.1290; 0.4328 0.5958 0.8343; 0.3250 0.5946 0.5691; 0.4389 0.5876 0.3275; 0.3186 0.5898 0.0802; 0.3616 0.3530 0.8769; 0.4344 0.3908 0.6352; 0.3668 0.3622 0.3883; 0.3826 0.3530 0.1327; 0.4285 0.0875 0.8291; 0.3271 0.1043 0.5864; 0.4333 0.0978 0.3304; 0.3169 0.0881 0.0736; 0.1093 0.9027 0.8915; 0.1325 0.8959 0.6330; 0.1176 0.8965 0.3810; 0.1527 0.8756 0.1393; 0.1863 0.6635 0.8182; 0.0692 0.6587 0.5763; 0.1848 0.6565 0.3293; 0.0687 0.6552 0.0685; 0.1152 0.3976 0.8706; 0.1474 0.3894 0.6203; 0.1158 0.3885 0.3689; 0.1332 0.3883 0.1225; 0.1814 0.1618 0.8198; 0.0664 0.1561 0.5690; 0.1813 0.1562 0.3176; 0.0618 0.1431 0.0660"}}, "notes_on_the_results": {"doubts": ["In every method the tetragonal cell has distorted with the cell's own period, and only 35 to 63% of the Hf and Zr that could have eight bonds keep them. That can halve its permittivity."]}, "run_times": ["one phase's search with PET-MAD, and its r²SCAN+rVV10 relaxations in our DFT code, 6 runs (95 atoms): 1,082 to 4,926 s each on 8 vCPUs (AMD EPYC, Intel Xeon).", "r²SCAN+rVV10 relaxations and responses to fields and strains, for 3 phases, in our DFT code (95 atoms): 6,629 s on 16 vCPUs (Intel Xeon 6975P-C).", "the phases relaxed again in r²SCAN, in our DFT code, with steps from PET-MAD (95 atoms): 1,245 s on 8 vCPUs (Intel Xeon).", "r²SCAN relaxations and responses to fields and strains, for 3 phases, in our DFT code (95 atoms): 1,930 s on 16 vCPUs (AMD EPYC).", "the phases relaxed again in PBEsol, in our DFT code, with steps from PET-MAD (95 atoms): 568 s on 8 vCPUs (Intel Xeon).", "PBEsol relaxations and responses to fields and strains, for 3 phases, in our DFT code (95 atoms): 2,670 s on 16 vCPUs (Intel Xeon).", "the phases relaxed again in LDA, in our DFT code, with steps from PET-MAD (95 atoms): 1,168 s on 8 vCPUs (Intel Xeon).", "LDA relaxations and responses to fields and strains, for 3 phases, in our DFT code (95 atoms): 2,115 s on 16 vCPUs (Intel Xeon).", "HSE06 relaxations and responses to fields and strains, for 3 phases, in our DFT code (95 atoms): 37,695 s on 16 vCPUs (Intel Xeon 6975P-C)."]}